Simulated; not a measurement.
{"step": "Si–Si + NH₃ → Si–NH₂ + H–Si", "site": "a vacancy of O", "place": "6.0 Å into the amorphous SiO₂ from interface 1, monoclinic HfO₂(001) under amorphous SiO₂", "stack": "monoclinic HfO₂(001) on amorphous SiO₂", "series": ["the reactions of one O vacancy (at O257, a vacancy of O) in a stack of monoclinic HfO₂(001) on amorphous SiO₂, by the reagent", "the step Si–Si + NH₃ → Si–NH₂ + H–Si, at the O vacancy of amorphous SiO₂ in a stack of monoclinic HfO₂(001) on amorphous SiO₂, by its depth at interface 1, monoclinic HfO₂(001) under amorphous SiO₂"], "model": "The clean cell has 267 atoms and is 11.5 × 11.6 Å in the plane. It repeats 13 Å of monoclinic HfO₂ and 14 Å of amorphous SiO₂, with no vacuum. The periodic stack has 13 Å of monoclinic HfO₂(001), at its own lattice, and 14 Å of amorphous SiO₂, with two abrupt interfaces and no hydrogen. The glass was melted and quenched between the crystal's faces, with springs to keep the crystal whole, on the learned potential NEP89, and then annealed on the learned potential PET-MAD, while a restraint kept the layers from polarising along the normal. This one was chosen from 8 that r²SCAN relaxed, by their energies, gaps, built-in fields and odd coordinations. r²SCAN aged it by keeping whichever of 377 local disturbances lowered it, and relaxed its atoms and its period. It is one model of many possible local structures.", "method": "Plane-wave PAW DFT in our DFT code, with waves that fade out about a cutoff of 510 eV and end at 561, the one k-point (¼, ¼, ¼) and 0.01 eV of Gaussian smearing. A model of springs sketched routes for this step, with its possible partners and the sides from which they meet. A learned potential followed those, and proposed 2 routes. The meta-GGA r²SCAN took a single point at each one's top, and relaxed the ends of each, with all atoms free in a fixed lattice. It ran a climbing-image nudged elastic band of five inner images on 2 of them, and the one with about the lowest top is given, with a preference for the named bonds and for low ends. The screened hybrid HSE06 then relaxed that route's ends and band again. The values in the double range-separated hybrid HISS are single points on HSE06's structures. The values in r²SCAN+rVV10 and the GGA RPBE are single points on r²SCAN's structures. The periodic images of each stage's fitted dipole are removed by this study's own model of layered dielectrics. Every functional's start, top and end were solved with a search for lower electronic states. This is one step at one site of one model, and another mechanism can be lower. The energies have no vibrations, tunnelling or temperature.", "known_errors": "Against 10 measured activation energies of H₂'s reaction with dangling bonds and of the H's loss, with zero-point terms, HSE06 was 0.35 eV off on average (16% of their size). That missed our marks, but beat predicting no change between like cases. The others' mean misses were: HISS 0.36 eV (17%), r²SCAN 0.39 eV (18%). At the Si and Ge of a channel, its barriers counted from H₂ in the gas were on average 0.33 eV too low (21%), and its energies to free an H atom 0.48 eV too high (18%). Some of the measured barriers count from H₂ dissolved in the oxide, which could move that first error by 0.1 eV (6%) either way. Those are all in Si, SiGe, SiC or SiO₂, and no other material's, passivant's or step's energy was checked. In 162 cases drawn at random, a wider search from another seed found a top over 0.1 eV lower in r²SCAN for 11, by up to 1.05 eV (65% of its barrier). In 124 cases, VASP's r²SCAN barrier on the same structures differed by 0.01 eV on average (0.9%). A site alone was relaxed once from the clean stack's structure, with no search for lower forms. ", "conventions": "The reaction energy is the end's less the start's. Each is this route's own local minimum, with the reactants or the products side by side, and their lowest form can lie well under it. Atoms keep their numbers in the clean stack, but for added ones and the site's own H, which follow those, and z runs across the layers. Each near atom is given in one periodic image, so a bond may cross the cell's edge. An IAO charge is an atom's charge in our DFT code's intrinsic atomic orbitals.", "bonds_in_HSE06": {"broken": ["Si165–Si176", "N268–H271"], "formed": ["Si165–H271", "Si176–N268"]}, "barrier_eV": {"HSE06": 1.97, "HISS": 2.11, "r²SCAN": 1.91, "r²SCAN+rVV10": 1.84, "RPBE": 1.88}, "reverse_barrier_eV": {"HSE06": 2.18, "HISS": 2.44, "r²SCAN": 2.25, "r²SCAN+rVV10": 2.22, "RPBE": 2.04}, "reaction_energy_eV": {"HSE06": -0.21, "HISS": -0.33, "r²SCAN": -0.34, "r²SCAN+rVV10": -0.38, "RPBE": -0.16}, "eV over the neutral site alone and NH₃ in the gas": {"start": {"HSE06": 0.26, "HISS": 0.18, "r²SCAN": 0.02, "r²SCAN+rVV10": -0.21, "RPBE": 0.72}, "top": {"HSE06": 2.23, "HISS": 2.3, "r²SCAN": 1.92, "r²SCAN+rVV10": 1.63, "RPBE": 2.6}, "end": {"HSE06": 0.05, "HISS": -0.15, "r²SCAN": -0.33, "r²SCAN+rVV10": -0.59, "RPBE": 0.56}}, "agreement_of_the_functionals": {"spread_of_the_barrier": "0.27 eV, or 14% of HSE06's barrier", "all_give_the_reaction_energy_one_sign": true}, "paths": {"HSE06": {"distance_along_it_angstrom": [0.0, 2.18, 3.94, 5.61, 7.58, 9.6, 11.52], "uncorrected_energy_eV": [0.0, 0.11, 0.21, 0.38, 0.61, 1.98, -0.21], "lengths_angstrom": {"Si165–Si176": [2.32, 2.33, 2.34, 2.35, 2.38, 3.07, 3.3], "Si165–H271": [6.08, 5.23, 4.3, 3.59, 2.96, 1.91, 1.46], "Si176–N268": [4.78, 3.93, 3.57, 3.05, 2.07, 1.81, 1.7], "N268–H271": [1.01, 1.01, 1.01, 1.01, 1.02, 1.16, 2.5]}}, "r²SCAN": {"distance_along_it_angstrom": [0.0, 2.3, 4.59, 6.92, 9.32, 10.62, 11.9], "uncorrected_energy_eV": [0.0, 0.11, 0.22, 0.54, 1.91, -0.14, -0.34], "lengths_angstrom": {"Si165–Si176": [2.33, 2.34, 2.35, 2.36, 3.08, 3.34, 3.32], "Si165–H271": [6.07, 5.18, 4.21, 3.07, 1.96, 1.45, 1.46], "Si176–N268": [4.8, 3.89, 3.28, 2.21, 1.82, 1.69, 1.7], "N268–H271": [1.01, 1.01, 1.01, 1.02, 1.15, 2.4, 2.51]}}}, "hydrogen's_vibrations_in_r²SCAN": {"moving_atoms_with_all_others_held": ["H271"], "harmonic_modes_per_cm": {"start": [819, 1233, 3463], "top": ["446i", 1386, 1776], "end": [838, 976, 2323]}, "zero_point_energy_to_add_eV": {"barrier": {"H": -0.146, "D": -0.103}, "reverse_barrier": {"H": -0.06, "D": -0.043}, "reaction_energy": {"H": -0.085, "D": -0.06}}}, "rates": {"about": "Estimates as (kT/h) exp(−barrier/kT), with any zero-point term above, and with no entropy or tunnelling. They are for atoms that already lie as at that end, so the supply of a reactant isn't in them. A barrier under 0.15 eV has none, nor has a path with no top between its ends, or an end that is held or that lies over a dip. The isotope ratio is from the harmonic partition functions of the modes above. An error of 0.1 eV is a factor of 18 at 125 °C, and of 6 at 400 °C.", "forward at 125 °C": {"log10_per_second": {"HSE06": -10.2, "HISS": -11.9, "r²SCAN": -9.4, "r²SCAN+rVV10": -8.5, "RPBE": -9.0}, "spread_in_decades": 3.4, "rate_over_that_with_D_for_every_moving_H": 3.8}, "forward at 400 °C": {"log10_per_second": {"HSE06": -0.5, "HISS": -1.6, "r²SCAN": -0.1, "r²SCAN+rVV10": 0.5, "RPBE": 0.2}, "spread_in_decades": 2.1, "rate_over_that_with_D_for_every_moving_H": 2.4}, "reverse at 125 °C": {"log10_per_second": {"HSE06": -13.9, "HISS": -17.2, "r²SCAN": -14.8, "r²SCAN+rVV10": -14.4, "RPBE": -12.1}, "spread_in_decades": 5.1, "rate_over_that_with_D_for_every_moving_H": 1.9}, "reverse at 400 °C": {"log10_per_second": {"HSE06": -2.7, "HISS": -4.7, "r²SCAN": -3.2, "r²SCAN+rVV10": -3.0, "RPBE": -1.7}, "spread_in_decades": 3.0, "rate_over_that_with_D_for_every_moving_H": 1.6}}, "electrons_in_HSE06": {"gap of monoclinic HfO₂, eV": 5.68, "start": {"iao_charges": {"N268": -0.85, "H269": 0.29, "H270": 0.3, "H271": 0.29, "Si176": 1.37, "Si165": 1.41}, "localised orbitals over the valence edge of monoclinic HfO₂": [{"eV": 0.59, "spin": "both", "filling": 1.0, "largest_shares": {"Si176": 0.24, "Si165": 0.23, "O221": 0.1, "O201": 0.09}}, {"eV": 1.02, "spin": "both", "filling": 1.0, "largest_shares": {"N268": 0.63}}]}, "top": {"iao_charges": {"N268": -0.8, "H269": 0.34, "H270": 0.33, "H271": 0.21, "Si176": 1.75, "Si165": 1.04}, "localised orbitals over the valence edge of monoclinic HfO₂": [{"eV": 3.06, "spin": "both", "filling": 1.0, "largest_shares": {"Si165": 0.34, "H271": 0.22, "N268": 0.08, "O231": 0.07}}]}, "end": {"iao_charges": {"N268": -0.98, "H269": 0.32, "H270": 0.32, "H271": -0.2, "Si176": 1.75, "Si165": 1.58}, "localised orbitals over the valence edge of monoclinic HfO₂": [{"eV": 0.88, "spin": "both", "filling": 1.0, "largest_shares": {"N268": 0.6}}]}}, "ends_in_HSE06": {"start": [{"atom": "N268", "bonds_angstrom": {"H271": 1.009, "H270": 1.009, "H269": 1.012}, "bond_angles_degrees": [106.9, 107.3, 108.0]}, {"atom": "H269", "bonds_angstrom": {"N268": 1.012}}, {"atom": "H270", "bonds_angstrom": {"N268": 1.009}}, {"atom": "H271", "bonds_angstrom": {"N268": 1.009}}, {"atom": "Si176", "bonds_angstrom": {"O210": 1.626, "O201": 1.631, "O222": 1.637, "Si165": 2.322}, "bond_angles_degrees": [95.2, 106.6, 107.0, 110.0, 112.8, 124.6]}, {"atom": "Si165", "bonds_angstrom": {"O246": 1.618, "O231": 1.632, "O221": 1.646, "Si176": 2.322}, "bond_angles_degrees": [92.5, 109.4, 109.6, 109.6, 112.3, 122.4]}], "end": [{"atom": "N268", "bonds_angstrom": {"H270": 1.005, "H269": 1.006, "Si176": 1.697}, "bond_angles_degrees": [112.4, 118.9, 122.3]}, {"atom": "H269", "bonds_angstrom": {"N268": 1.006}}, {"atom": "H270", "bonds_angstrom": {"N268": 1.005}}, {"atom": "H271", "bonds_angstrom": {"Si165": 1.459}}, {"atom": "Si176", "bonds_angstrom": {"O210": 1.604, "O201": 1.606, "O222": 1.643, "N268": 1.697}, "bond_angles_degrees": [103.9, 105.7, 107.8, 109.5, 111.9, 117.3]}, {"atom": "Si165", "bonds_angstrom": {"H271": 1.459, "O246": 1.623, "O221": 1.628, "O231": 1.635}, "bond_angles_degrees": [103.6, 109.1, 109.8, 110.5, 110.7, 113.0]}]}, "near_atoms_in_HSE06_angstrom": {"start": {"H271": [3.94, -2.92, -0.05], "N268": [3.21, -2.85, 0.65], "H269": [2.66, -2.03, 0.43], "H270": [3.67, -2.68, 1.54], "Si165": [-0.5, 1.16, -0.82], "Si176": [1.06, 1.42, 0.88], "O231": [0.03, 0.04, -1.88], "O222": [0.3, 1.75, 2.29], "O192": [-1.42, -2.12, -1.63], "Si186": [-0.24, -1.43, -2.47], "O201": [1.78, 2.72, 0.22], "O198": [0.21, -0.82, 2.99], "O246": [-2.08, 0.93, -0.53], "O221": [-0.27, 2.69, -1.37], "O225": [-0.89, -3.21, 0.64], "O210": [2.24, 0.35, 1.21], "Si156": [0.02, 0.72, 3.49], "O218": [1.12, -2.32, -2.55], "Si167": [1.23, 3.34, -1.2], "Si179": [-1.83, -3.33, -0.66], "Si168": [1.29, -1.96, 3.39], "Si175": [-3.58, 1.38, -0.16], "O224": [0.91, -3.26, 2.54], "O236": [2.76, -1.3, 3.16], "Si183": [-0.06, -4.17, 1.65], "Si154": [3.28, 0.08, 2.43], "O254": [-3.53, 2.8, 0.58], "O261": [2.39, -4.32, -1.43], "O140": [5.22, -0.26, -0.83], "O194": [-2.62, 2.43, -3.98], "O147": [4.75, -0.08, 1.81], "Si185": [-5.65, -0.54, 0.68], "Si153": [2.05, -5.44, -0.3], "O206": [-5.28, -2.07, 1.01], "O219": [3.59, 5.67, 0.35], "O213": [-5.65, -4.54, 0.51]}, "top, those over 0.1 Å from the start": {"H271": [0.0, 0.0, 0.0], "N268": [1.09, -0.36, 0.21], "H269": [1.56, -0.52, -0.68], "H270": [1.23, -1.15, 0.82], "Si165": [-0.96, 1.28, -1.05], "Si176": [1.43, 1.29, 0.89], "O231": [-0.25, 0.28, -2.27], "O222": [0.39, 1.6, 2.1], "O192": [-1.4, -1.94, -1.49], "Si186": [-0.36, -1.29, -2.54], "O201": [1.69, 2.44, -0.17], "O246": [-2.59, 1.29, -1.29], "O221": [-0.49, 2.84, -1.49], "O210": [2.85, 0.99, 1.56], "Si156": [0.12, 0.69, 3.4], "O218": [1.06, -2.15, -2.54], "Si167": [1.04, 3.31, -1.4], "Si168": [1.39, -1.97, 3.36], "Si175": [-3.87, 1.49, -0.35], "O224": [1.01, -3.26, 2.47], "O236": [2.83, -1.26, 3.07], "Si154": [3.62, 0.14, 2.68], "O254": [-3.63, 2.74, 0.65], "O261": [2.22, -4.19, -1.33], "O140": [5.0, -0.34, -0.78], "O147": [5.03, -0.17, 1.99], "O206": [-5.34, -2.16, 0.92], "O213": [-5.61, -4.61, 0.35]}, "end, those over 0.1 Å from the start": {"H271": [-0.9, 1.02, 0.18], "N268": [1.15, -0.42, 0.18], "H269": [1.92, -0.96, -0.17], "H270": [0.38, -0.99, 0.48], "Si165": [-1.11, 1.36, -1.23], "Si176": [1.46, 1.12, 0.84], "O231": [-0.34, 0.3, -2.2], "O222": [0.41, 1.49, 2.04], "O192": [-1.42, -1.95, -1.48], "Si186": [-0.35, -1.29, -2.48], "O201": [1.57, 2.35, -0.18], "O198": [0.2, -0.92, 3.01], "O246": [-2.72, 1.33, -1.39], "O221": [-0.54, 2.86, -1.52], "O210": [2.93, 1.02, 1.48], "Si156": [0.12, 0.65, 3.38], "O218": [1.06, -2.16, -2.51], "Si167": [1.03, 3.27, -1.39], "Si168": [1.38, -1.98, 3.33], "Si175": [-3.96, 1.52, -0.37], "O224": [1.02, -3.29, 2.47], "O236": [2.8, -1.24, 3.04], "Si154": [3.62, 0.15, 2.63], "O254": [-3.64, 2.73, 0.63], "O261": [2.22, -4.23, -1.33], "O140": [4.98, -0.37, -0.8], "O194": [-2.53, 2.49, -3.98], "O147": [5.05, -0.2, 1.98], "Si185": [-5.65, -0.64, 0.62], "Si153": [1.98, -5.5, -0.32], "O206": [-5.33, -2.18, 0.89], "O213": [-5.62, -4.63, 0.35]}}, "other_routes_in_r²SCAN": ["Its top lies 0.15 eV under the given one's, and in it Si176–N268 also forms."], "run_times": ["r²SCAN relaxation in our DFT code (267 atoms): 128 s on 16 vCPUs (AMD EPYC).", "r²SCAN single point with a search for lower states in our DFT code, 5 runs (266 to 270 atoms): 174 to 767 s each on 32 vCPUs (AMD EPYC, Intel Xeon).", "sketches of the reaction's routes from a model of springs: 3 s on 2 vCPUs (Intel Xeon).", "searches for saddles and their ends with a learned potential, and not DFT (270 atoms): 145 s on one shared H100.", "r²SCAN single point in our DFT code, 2 runs (270 atoms): 74 to 321 s each on 16 vCPUs (AMD EPYC, Intel Xeon).", "r²SCAN relaxation of a reaction's end in our DFT code, 5 runs (266 to 270 atoms): 185 to 704 s each on 16 vCPUs (AMD EPYC, AMD EPYC 9755, Intel Xeon).", "r²SCAN elastic band in our DFT code, 2 runs (270 atoms): 1,680 to 1,832 s each on 32 vCPUs (AMD EPYC, Intel Xeon).", "HSE06 relaxation in our DFT code (267 atoms): 445 s on 32 vCPUs (AMD EPYC).", "HSE06 single point with a search for lower states in our DFT code (267 atoms): 61 s on one H200.", "HSE06 relaxation of a reaction's end in our DFT code, 2 runs (270 atoms): 384 to 1,399 s each on 32 vCPUs (AMD EPYC, Intel Xeon).", "HSE06 elastic band in our DFT code (270 atoms): 244 s on one H100.", "HSE06 single point with a search for lower states in our DFT code, 4 runs (266 to 270 atoms): 64 to 72 s each on one H100.", "HSE06 relaxation of a reaction's end in our DFT code (266 atoms): 21 s on one H100.", "HISS single point with a search for lower states in our DFT code, 4 runs (266 to 270 atoms): 81 to 85 s each on one H100.", "HISS single point with a search for lower states in our DFT code (267 atoms): 89 s on one H200.", "RPBE single point with a search for lower states in our DFT code, 5 runs (266 to 270 atoms): 88 to 295 s each on 32 vCPUs (AMD EPYC, AMD EPYC 9755, Intel Xeon).", "r²SCAN+rVV10 single point with a search for lower states in our DFT code, 5 runs (266 to 270 atoms): 126 to 408 s each on 32 vCPUs (AMD EPYC, Intel Xeon).", "r²SCAN displacements of hydrogen in our DFT code, 3 runs (270 atoms): 307 to 629 s each on 16 vCPUs (AMD EPYC, Intel Xeon)."]}